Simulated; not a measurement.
{"formula": "TiPd12Al3", "space_group": "P4/mmm", "property": "electric field gradients and quadrupole couplings", "method": {"name": "r²SCAN", "program": "our DFT code", "known_error": "In our tests on 74 crystals, 83 quadrupole couplings of various elements lay typically 10% from the measured ones, and within 25% four times in five, though small ones can be far off."}, "notes": ["The gradients are for atoms at rest. Vzz is the tensor's principal value of largest size. A coupling is the size of eQVzz/h, for the isotope's tabulated quadrupole moment Q (Stone, IAEA, INDC(NDS)-0833, 2021). A site's number counts its element's sites in the structure's order."], "caution": "Some of these results are doubtful; see the notes after them.", "values": {"sites": {"Ti": {"Vzz_1e21_V_per_m2": -0.19, "asymmetry": 0.0, "isotope": "49Ti", "quadrupole_coupling_size_MHz": 1.15, "highest_NQR_line_MHz": 0.246}, "Pd1": {"Vzz_1e21_V_per_m2": -9.41, "asymmetry": 0.0, "isotope": "105Pd", "quadrupole_coupling_size_MHz": 150, "highest_NQR_line_MHz": 45.1}, "Pd2": {"Vzz_1e21_V_per_m2": -5.22, "asymmetry": 0.0, "isotope": "105Pd", "quadrupole_coupling_size_MHz": 83.2, "highest_NQR_line_MHz": 25.0}, "Pd3": {"Vzz_1e21_V_per_m2": -4.51, "asymmetry": 0.0, "isotope": "105Pd", "quadrupole_coupling_size_MHz": 72.0, "highest_NQR_line_MHz": 21.6}, "Pd4": {"Vzz_1e21_V_per_m2": -6.71, "asymmetry": 0.09, "isotope": "105Pd", "quadrupole_coupling_size_MHz": 107, "highest_NQR_line_MHz": 32.1}, "Pd5": {"Vzz_1e21_V_per_m2": -4.81, "asymmetry": 0.11, "isotope": "105Pd", "quadrupole_coupling_size_MHz": 76.8, "highest_NQR_line_MHz": 23.0}, "Al1": {"Vzz_1e21_V_per_m2": -0.05, "asymmetry": 0.0, "Vzz_axis": "along c", "isotope": "27Al", "quadrupole_coupling_size_MHz": 0.174, "highest_NQR_line_MHz": 0.052}, "Al2": {"Vzz_1e21_V_per_m2": 0.05, "asymmetry": 0.0, "Vzz_axis": "along c", "isotope": "27Al", "quadrupole_coupling_size_MHz": 0.171, "highest_NQR_line_MHz": 0.051}}}, "structure": {"cell": {"a": 3.883, "c": 15.467}, "sites": [["Ti", "1a", 0, 0, 0], ["Pd", "1c", 0.5, 0.5, 0], ["Pd", "1d", 0.5, 0.5, 0.5], ["Pd", "2h", 0.5, 0.5, 0.2495], ["Pd", "4i", 0, 0.5, 0.1247], ["Pd", "4i", 0, 0.5, 0.3749], ["Al", "1b", 0, 0, 0.5], ["Al", "2g", 0, 0, 0.2536]], "relaxed_in": "r²SCAN", "starting_structure": "a calculated one from the Alexandria database"}, "ground_state": {"method": "r²SCAN", "program": "our DFT code", "energy_above_hull_meV_per_atom": 29, "magnetic_order": "none"}, "notes_on_the_results": {"notes": ["By Löwdin's projections, Al1's p orbital along the axis of Vzz holds 0.68 electrons, and the two across it 0.68 each on average; Al2's p orbital along the axis of Vzz holds 0.69 electrons, and the two across it 0.68 each on average. These counts move charge from anions to cations, so they compare only between sites with like neighbours, and to about 0.03 electron. In our tests an imbalance of under 0.2 electron followed the gradient poorly.", "The gradient at Pd1, Pd2, Pd3, Pd4 and Pd5 is what is left of large parts that cancel. In our repeats of gradients over 0.3 × 10²¹ V/m² that passed our other checks, our DFT code's and VASP's sizes differed by over a quarter at 3 of 36 sites of Pd and 12 of 55 of Pt.", "At Ti, Pd1, Pd2, Pd3, Pd4 and Pd5, a coarser mesh of k-points may change the gradient by up to a quarter, or by 0.04 × 10²¹ V/m² where it is small."]}, "run_times": {"this_property": ["Our DFT code, r²SCAN single point with electric field gradients (16 atoms, 768 k-points): 22 s on 16 vCPUs (Intel Xeon).", "Our DFT code, r²SCAN single point with electric field gradients (16 atoms, 392 k-points): 37 s on 4 vCPUs (Intel Xeon).", "Our DFT code, r²SCAN single point (16 atoms, 864 k-points): 30 s on 16 vCPUs (Intel Xeon).", "Together these used 16 vCPU-minutes."]}}